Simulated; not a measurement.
{"formula": "Hf2Ni2Si3", "space_group": "Cmcm", "property": "electric field gradients and quadrupole couplings", "method": {"name": "r²SCAN", "program": "our DFT code", "known_error": "In our tests on 74 crystals, 83 quadrupole couplings of various elements lay typically 10% from the measured ones, and within 25% four times in five, though small ones can be far off."}, "notes": ["The gradients are for atoms at rest. Vzz is the tensor's principal value of largest size. A coupling is the size of eQVzz/h, for the isotope's tabulated quadrupole moment Q (Stone, IAEA, INDC(NDS)-0833, 2021). A site's number counts its element's sites in the structure's order.", "Spin–orbit coupling is left out, which can move the gradients at and beside Hf. In our tests it moved some heavy elements' by next to nothing, and Bi's in Bi₂Se₃ by over half.", "The gradient at Ni is less sure than the known error says. In our repeats of gradients over 0.3 × 10²¹ V/m² that passed our other checks, our DFT code's and VASP's sizes differed by over a quarter at 17 of 48 sites of Ni and 12 of 44 of Ir, against 4% of all others."], "caution": "Some of these results are doubtful; see the notes after them.", "values": {"sites": {"Hf1": {"Vzz_1e21_V_per_m2": -3.15, "asymmetry": 0.41, "Vzz_axis": "along b (towards a neighbouring Si)", "isotope": "177Hf", "quadrupole_coupling_size_MHz": 257, "highest_NQR_line_MHz": 54.1}, "Hf2": {"Vzz_1e21_V_per_m2": 6.78, "asymmetry": 0.32, "Vzz_axis": "along c", "isotope": "177Hf", "quadrupole_coupling_size_MHz": 553, "highest_NQR_line_MHz": 117}, "Ni": {"Vzz_1e21_V_per_m2": 2.42, "asymmetry": 0.44, "isotope": "61Ni", "quadrupole_coupling_size_MHz": 9.47, "highest_NQR_line_MHz": 4.89}, "Si1": {"Vzz_1e21_V_per_m2": -2.07, "asymmetry": 0.71}, "Si2": {"Vzz_1e21_V_per_m2": 1.47, "asymmetry": 0.4}}}, "structure": {"cell": {"a": 3.826, "b": 16.439, "c": 6.373}, "sites": [["Hf", "4c", 0, 0.0513, 0.25], ["Hf", "4c", 0, 0.8447, 0.25], ["Ni", "8f", 0, 0.3065, 0.5531], ["Si", "4c", 0, 0.2217, 0.25], ["Si", "8f", 0, 0.4346, 0.0623]], "relaxed_in": "r²SCAN", "starting_structure": "a calculated one from the Alexandria database"}, "ground_state": {"method": "r²SCAN", "program": "our DFT code", "energy_above_hull_meV_per_atom": 52, "magnetic_order": "none"}, "notes_on_the_results": {"notes": ["At Ni, Si1 and Si2, a coarser mesh of k-points may change the gradient by up to a quarter, or by 0.04 × 10²¹ V/m² where it is small."]}, "run_times": {"this_property": ["Our DFT code, r²SCAN single point with electric field gradients, 2 runs (14 atoms): 15 s (450 k-points) and 28 s (960 k-points) on 16 vCPUs (AMD EPYC)."]}}